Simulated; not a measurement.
{"formula": "Y6Rh5In", "space_group": "Immm", "property": "plasma frequency and Fermi velocity", "method": {"name": "r²SCAN", "program": "The DFT code and BoltzTraP2 26.3.1", "known_error": "In our tests on 28 metals, its plasma frequencies missed the measured ones by 13% in the median and were mostly too high, most of all in the magnets Fe and FeSn, at 1.7 and 2.6 times the measured."}, "notes": ["BoltzTraP2 interpolated the bands from 2428 irreducible k-points. The sums over the Fermi surface are at 300 K, without spin–orbit coupling. The plasma frequency is Drude's, unscreened. All electrons are taken to have one mean free path λ, which isn't calculated. Correlations that make electrons heavier are left out."], "values": {"plasma_frequency_eV": 4.51, "rms_fermi_velocity_1e5_m_per_s": 5.46, "resistivity_times_mean_free_path_1e-16_ohm_m2": 13.9, "lowest_plasma_frequency_eV": 4.43, "highest_plasma_frequency_eV": 4.65, "resistivity_times_mean_free_path_along_best_axis_1e-16_ohm_m2": 13.6, "resistivity_times_mean_free_path_along_worst_axis_1e-16_ohm_m2": 14.5}, "structure": {"cell": {"a": 4.889, "b": 7.024, "c": 14.663}, "sites": [["Y", "4g", 0, 0.2331, 0], ["Y", "8l", 0, 0.258, 0.3276], ["Rh", "2b", 0, 0.5, 0.5], ["Rh", "4i", 0, 0, 0.1682], ["Rh", "4j", 0.5, 0, 0.3379], ["In", "2c", 0.5, 0.5, 0]], "relaxed_in": "r²SCAN", "starting_structure": "a calculated one from the Alexandria database"}, "ground_state": {"method": "r²SCAN", "program": "dft", "energy_above_hull_meV_per_atom": 65, "magnetic_order": "none"}, "notes_on_the_results": {"notes": ["The plasma frequency is 4.65 eV along a, 4.44 along b and 4.43 along c, with a root mean square of 4.51. On their own k-mesh, these sums have 0.55 states per eV and atom at the Fermi level.", "The resistivity times λ is 13.6 × 10⁻¹⁶ Ω m² along a, 13.7 along b and 14.5 along c, with a harmonic mean of 13.9."]}, "run_times": {"this_property": ["r²SCAN single point with band energies, 11 runs (12 atoms, 200 k-points): from 12 s (bands at 162 k-points) to 61 s (bands at 809 k-points) on 16 vCPUs, summing to 5.5 min.", "BoltzTraP2, band interpolation and Boltzmann transport, 5 runs (12 atoms): from 4 s (7 bands, 65 irreducible k-points) to 31 s (8 bands, 2,428 irreducible k-points) on 4 vCPUs (Intel Xeon), summing to 56 s.", "Together these used 92 vCPU-minutes."]}}